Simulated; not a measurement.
{"formula": "Ba3MgNb2O9", "space_group": "P-3m1", "property": "relaxed structure and ground state", "method": {"name": "B3LYP", "program": "dft", "in_general": "The crystal is relaxed with density functional theory in a plane-wave PAW code, using B3LYP, a hybrid functional that was fitted to molecules, with a fifth of exact exchange, with spin. DFT starts from a learned potential's guess (PET-MAD or PET-OMat) where that lies near the starting structure, and from the starting structure too where the guess goes far. A few collinear magnetic orders are tried wherever a moment survives, and the relaxation keeps the starting symmetry unless such an order lowers it. All this is at 0 K, for perfectly ordered crystals, without zero-point energy, spin–orbit coupling, a Hubbard U or long-range dispersion forces. Here r²SCAN relaxes each crystal first and searches its magnetic orders. B3LYP then relaxes it again on a coarser k-mesh, and its energy is corrected to the usual mesh by the change that r²SCAN shows between the two. In HSE06, where we tested it, that leaves an error of about 2 meV per atom in an insulator, and up to 20 in a metal. Where both functionals give a crystal no moments and a gap of over 0.15 eV, and r²SCAN shows that the coarser mesh displaces its structure, that is corrected in the same way."}, "values": {"volume_Å3_per_atom": 14.04, "density_g_per_cm3": 6.04, "formation_energy_eV_per_atom": -3.194, "band_gap_eV": 4.63, "least_direct_gap_eV": 4.82, "magnetic_order": "none"}, "structure": {"cell": {"a": 5.83, "c": 7.156}, "sites": [["Ba", "1a", 0, 0, 0], ["Ba", "2d", "1/3", "2/3", 0.3324], ["Mg", "1b", 0, 0, 0.5], ["Nb", "2d", "1/3", "2/3", 0.8212], ["O", "3e", 0.5, 0, 0], ["O", "6i", 0.1728, 0.8272, 0.6756]], "relaxed_in": "B3LYP", "starting_structure": "a measured one from the Crystallography Open Database", "before_relaxation": {"space_group": "P-3m1", "cell": {"a": 5.775, "c": 7.088}, "sites": [["Ba", "1a", 0, 0, 0], ["Ba", "2d", "1/3", "2/3", 0.3319], ["Mg", "1b", 0, 0, 0.5], ["Nb", "2d", "1/3", "2/3", 0.8208], ["O", "3e", 0.5, 0, 0], ["O", "6i", 0.1706, 0.8294, 0.6743]]}}, "measured": ["Measured at an unlisted temperature: a = 5.775 Å and c = 7.088 Å (Lufaso, Chemistry of Materials, 2004; COD 4000398). The relaxed volume is 2.9% larger. In the measured cell, the relaxed fractional coordinates put every atom within 0.03 Å of its measured place."], "notes_on_the_results": {"notes": ["Relaxed Ba₃MgNb₂O₉: space group P-3m1, 15 atoms in the primitive cell, 14.04 Å³ per atom, 6.04 g/cm³", "Neighbours: Ba1 has 12 O (6 at 2.90 and 6 at 2.92 Å) [BaO₁₂ cuboctahedron]. Ba2 has 12 O (3 at 2.91, 6 at 2.92 and 3 at 2.94 Å) [BaO₁₂ cuboctahedron]. Mg has 6 O at 2.15 Å [MgO₆ octahedron]. Nb has 6 O (3 at 1.93 and 3 at 2.11 Å) [NbO₆ octahedron, angles 87 to 94°]. O1 has 2 Nb at 2.11 Å (180° apart) and 4 Ba (2 at 2.91 and 2 at 2.92 Å). O2 has 1 Nb at 1.93 Å, 1 Mg at 2.15 Å and 4 Ba (1 at 2.90, 2 at 2.92 and 1 at 2.94 Å). The shortest Ba–Nb distance is 3.50 Å and Ba–Mg 3.57 Å.", "Formation energy: −3.194 eV per atom, from bcc Ba (space group Im-3m), hcp Mg (space group P6_3/mmc), bcc Nb (space group Im-3m) and O₂ molecules.", "Magnetism: no moments.", "r²SCAN had relaxed the crystal to 13.72 Å³ per atom.", "Band gap (B3LYP): 4.63 eV, indirect, from A to Γ. The least direct gap is 4.82 eV, at Γ. On this structure r²SCAN's gap is 3.29 eV, and its least direct gap is 3.46 eV."]}, "run_times": {"this_calculation": ["r²SCAN single point, 4 runs (15 atoms): from 5 s (18 k-points) to 12 s (243 k-points) on 4 vCPUs (Intel Xeon), summing to 40 s.", "r²SCAN relaxation (15 atoms, 4×4×4 k-mesh, 5 steps): 13 s on 4 vCPUs (Intel Xeon).", "B3LYP relaxation (15 atoms, 18 k-points, 5 steps): 16 s on 16 vCPUs (AMD EPYC).", "r²SCAN single point with band energies, 3 runs (15 atoms, 4×4×4 k-mesh): from 9 s (bands at 7 k-points) to 12 s (bands at 6 k-points) on 4 vCPUs (Intel Xeon), summing to 33 s.", "B3LYP single point with band energies (15 atoms, 36 k-points, bands at 1 k-point): 25 s on 16 vCPUs (AMD EPYC).", "Together these used 17 vCPU-minutes."]}}